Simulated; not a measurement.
{"material": "amorphous SiO₂/largely crystalline HfO₂ with an oxide layer of 50% Dy and 50% Ga", "family": "dipole layers between amorphous silica and largely crystalline hafnia", "design": {"dopant": "Ga", "codopant": "Dy", "share": 50}, "added_cations_1e14_per_cm2": {"Dy": 3.63, "Ga": 3.63}, "method": "Learned potentials made this structure. NEP89 quenched the two films, and PET-MAD relaxed them, and then, with every mass set to 25 u, melted the middle of the stack at 5000 K, held it at 3200 K for 4.5 ps, cooled it to 1400 K in 9 ps and then to 100 K, and relaxed it. r²SCAN in our DFT code at 500 eV (PAW, Γ point, dipole correction) then relaxed it for up to 12 steps, towards 0.12 eV/Å. Atoms tagged 0 stayed where the potentials put them, and those tagged 2 moved as one body. The undoped stacks' and crystalline oxides' values were calculated beforehand in our DFT code, with the same PAW files. A threshold shift is the vacuum step of a blank, which is the same stack with a layer of HfO₂, less this stack's. The learned potential is poor for open 4f shells, so it melted Y in place of Dy, and only the DFT relaxation tells the two apart. There Dy is trivalent, with its 4f electrons held in the core, so their levels are left out of the gap.", "check_against_measurements": "This method missed its check: for six elements, differences between mean shifts were 0.32 V off, where 0.25 was allowed and predicting no change gives 0.44. That supports a large change's direction, and not its size. The other quantities are unchecked. Measured with Dy alone, in other stacks: about −0.25 V from a 1 nm cap, of which an unknown share reached the interface (Van Elshocht et al., Journal of Vacuum Science and Technology B 27, 209, 2009). No measured shift was compared for Ga.", "limits": "There is no silicon channel, gate metal or fixed charge, and the layer was put at the interface by hand. The potentials have no explicit long-range electrostatics. PET-MAD's energies favour large dipoles more than r²SCAN's do, so it probably exaggerates differences between layers. The slab's free faces can set its gap. The melt's height is fixed by an assumed volume for each oxide, which the added thickness mostly repeats.", "note": "This is one small glass. Its step scatters from glass to glass by 0.6 to 1.2 V, depending on the layer, so only the mean of many is a prediction. A state's shares are as our DFT code divides it among the atoms, and another division would give other shares.", "caution": "Some of these results are doubtful; see the notes after them.", "zero_of_the_shifts": "The blank only adds HfO₂ to HfO₂, which should shift nothing, yet its vacuum step lies 0.26 ± 0.05 V from that of the stack with no layer, for an unknown cause. So the zero of these shifts is unsure by about that much, and those from the blank were mostly more negative than the measured ones. This layer's mean shift is negative from the blank and positive from the stack with no layer, so the calculation doesn't show which way it moves a threshold.", "threshold_shift_of_all_cells_V": {"mean": -0.204, "standard_error": 0.069, "cells": 127, "mean_from_the_stack_with_no_layer": 0.061}, "left_out_of_the_mean_because": "the gap was under 0.2 eV", "r2SCAN": {"vacuum_step_hafnia_less_silica_eV": -3.015, "slab_gap_eV": 0.041, "highest_filled_state_shares": {"O": 0.96, "Si": 0.04, "Hf": 0.0, "Dy": 0.0, "Ga": 0.0}, "lowest_empty_state_shares": {"O": 0.49, "Si": 0.01, "Hf": 0.21, "Dy": 0.03, "Ga": 0.26}, "threshold_shift_V": 1.338, "largest_force_left_eV_per_angstrom": 0.089, "dopants": {"Dy": {"effective_coordination_number": 5.04, "oxygen_bond_angstrom": 2.26, "share_of_its_oxygens_on_Si": 0.56, "share_of_its_oxygens_on_Hf": 0.62}, "Ga": {"effective_coordination_number": 4.29, "oxygen_bond_angstrom": 1.897, "share_of_its_oxygens_on_Si": 0.06, "share_of_its_oxygens_on_Hf": 0.88}}, "Si_O_Si_bridges": 42, "oxygens_on_one_Si": 12, "O_O_bonds": 0}, "structure_from_the_learned_potentials": {"cell_angstrom": [10.5, 10.5, 29.0], "elements": "O O O O Si O O Si Si Si O O Si O O O O Si Si O O O O O Si Si O Si O O O O O Si Si Si O Si Si Si Si O O O O O O Si O O O O O O O O O O Si Si Si O O Si O O Si O O O Si O O O Hf O O Hf O O O Hf O O Hf O Hf Hf O O O O Hf Hf Hf O O O Hf Hf O O O O O O O Hf Hf Hf Hf O O Hf Hf O O O O Hf O O Hf Hf O Hf O Hf O O O Hf O O O O O O Hf O O O O O O Dy Ga Dy O O O Dy O Ga Dy O O Ga O Ga O O O O", "tags": "01001011111001110110111010011010100000000111001001101010000100000110111021211212122221222112111221122222221111111222111112112112121212122222121111111111111111111111", "positions_angstrom": [[6.782, 2.084, 7.468], [3.001, 6.162, 15.476], [2.41, 1.189, 8.265], [6.141, 0.869, 5.228], [1.794, 5.038, 15.426], [6.708, 7.78, 6.496], [3.588, 5.428, 11.977], [10.106, 9.775, 11.195], [10.187, 5.028, 9.73], [6.533, 8.351, 12.001], [2.209, 3.202, 11.788], [4.824, 8.987, 5.349], [7.979, 6.825, 6.915], [4.576, 1.93, 11.788], [4.617, 6.317, 9.717], [0.806, 5.444, 10.932], [10.348, 5.186, 8.15], [2.528, 9.314, 10.709], [8.569, 7.454, 9.836], [9.706, 1.882, 7.87], [1.207, 9.89, 11.457], [7.434, 7.688, 13.198], [8.862, 5.884, 10.205], [5.014, 4.557, 7.665], [5.156, 0.557, 11.181], [10.426, 5.354, 6.534], [1.465, 5.712, 6.083], [0.777, 3.863, 11.483], [2.278, 9.221, 9.164], [2.702, 5.34, 8.36], [10.329, 3.448, 10.187], [10.083, 3.88, 5.978], [9.431, 9.593, 12.651], [9.359, 0.531, 8.705], [7.016, 2.098, 5.855], [4.957, 0.007, 5.956], [5.346, 5.989, 5.406], [6.513, 0.741, 8.325], [1.21, 9.049, 7.988], [5.143, 7.518, 6.016], [9.977, 2.309, 6.324], [7.224, 8.0, 10.572], [9.805, 8.302, 10.502], [9.862, 0.807, 16.408], [9.336, 6.486, 6.039], [7.905, 10.429, 8.344], [3.864, 10.127, 10.975], [2.366, 6.455, 7.233], [0.948, 1.643, 5.989], [5.167, 7.393, 12.126], [6.02, 0.92, 9.862], [7.331, 5.355, 7.104], [10.23, 3.775, 12.748], [8.602, 1.874, 5.515], [4.206, 3.778, 10.135], [1.222, 7.476, 7.779], [6.362, 3.542, 5.455], [3.753, 7.246, 6.879], [2.174, 0.802, 6.669], [3.985, 6.738, 11.132], [5.979, 4.816, 6.385], [10.334, 9.829, 8.264], [5.356, 10.391, 7.554], [4.13, 4.898, 8.981], [1.809, 9.721, 6.641], [2.773, 7.789, 11.241], [3.856, 3.467, 11.736], [3.577, 0.885, 5.849], [9.533, 0.534, 10.343], [4.498, 3.767, 13.322], [9.694, 2.743, 13.869], [8.545, 7.534, 8.234], [7.658, 5.604, 21.945], [9.573, 1.629, 20.06], [2.406, 6.723, 22.242], [2.446, 7.166, 20.076], [8.478, 1.714, 13.709], [9.408, 1.471, 22.243], [2.979, 9.296, 17.215], [7.656, 8.13, 21.753], [9.685, 3.983, 19.003], [4.156, 4.139, 23.342], [4.148, 2.883, 21.759], [5.906, 8.096, 23.705], [2.406, 1.474, 22.243], [5.919, 6.788, 20.159], [5.908, 6.722, 22.237], [4.155, 9.388, 23.34], [2.409, 5.289, 23.772], [6.119, 6.001, 15.487], [5.969, 1.767, 20.188], [0.653, 8.129, 21.756], [7.451, 7.901, 19.476], [9.448, 0.036, 14.494], [4.096, 2.624, 14.974], [5.909, 5.288, 23.766], [0.654, 2.88, 21.761], [5.798, 10.318, 16.853], [6.14, 0.467, 18.697], [5.907, 1.472, 22.242], [9.407, 2.844, 23.714], [2.404, 8.096, 23.711], [5.906, 0.036, 23.768], [2.407, 0.038, 23.77], [4.156, 0.357, 21.95], [7.656, 2.88, 21.758], [0.451, 6.914, 17.72], [0.854, 2.36, 16.042], [7.726, 3.344, 19.355], [0.879, 3.007, 19.67], [4.053, 2.909, 19.708], [4.304, 6.738, 17.991], [7.619, 4.769, 17.806], [0.656, 9.385, 23.34], [7.657, 9.384, 23.339], [9.407, 0.034, 23.77], [7.692, 1.777, 18.149], [6.815, 7.53, 17.569], [5.231, 9.119, 19.15], [9.53, 0.507, 18.409], [9.237, 7.06, 19.984], [7.657, 0.355, 21.952], [4.93, 8.471, 17.122], [5.711, 5.274, 17.396], [9.406, 8.093, 23.708], [0.592, 7.759, 19.522], [5.279, 1.202, 14.455], [7.658, 4.138, 23.338], [5.659, 4.061, 19.119], [9.405, 5.287, 23.768], [0.402, 1.608, 14.157], [0.657, 4.136, 23.345], [2.401, 1.648, 20.216], [5.905, 2.847, 23.71], [0.314, 9.518, 18.762], [0.657, 0.353, 21.95], [0.658, 5.602, 21.952], [2.405, 2.847, 23.715], [9.408, 6.721, 22.238], [4.148, 8.132, 21.756], [1.068, 1.644, 18.039], [4.155, 5.606, 21.951], [9.686, 3.528, 15.314], [2.5, 4.099, 19.407], [5.346, 8.469, 15.092], [4.613, 5.91, 13.967], [6.1, 10.27, 14.994], [9.562, 5.279, 16.857], [4.234, 1.379, 18.34], [2.19, 3.651, 14.693], [6.119, 9.948, 12.092], [1.502, 7.914, 16.169], [7.914, 9.809, 19.008], [7.147, 7.59, 15.2], [9.758, 7.333, 13.583], [1.179, 4.337, 16.799], [8.771, 6.804, 15.402], [4.23, 7.557, 19.809], [0.64, 6.034, 14.847], [2.733, 0.61, 17.637], [0.226, 8.898, 14.804], [2.674, 1.424, 15.948], [7.78, 9.556, 15.083], [4.784, 3.843, 16.324]]}, "structure_after_r2SCAN": {"cell_angstrom": [10.5, 10.5, 29.0], "elements": "O O O O Si O O Si Si Si O O Si O O O O Si Si O O O O O Si Si O Si O O O O O Si Si Si O Si Si Si Si O O O O O O Si O O O O O O O O O O Si Si Si O O Si O O Si O O O Si O O O Hf O O Hf O O O Hf O O Hf O Hf Hf O O O O Hf Hf Hf O O O Hf Hf O O O O O O O Hf Hf Hf Hf O O Hf Hf O O O O Hf O O Hf Hf O Hf O Hf O O O Hf O O O O O O Hf O O O O O O Dy Ga Dy O O O Dy O Ga Dy O O Ga O Ga O O O O", "tags": "01001011111001110110111010011010100000000111001001101010000100000110111021211212122221222112111221122222221111111222111112112112121212122222121111111111111111111111", "positions_angstrom": [[6.782, 2.084, 7.468], [3.276, 6.327, 15.375], [2.41, 1.189, 8.265], [6.141, 0.869, 5.228], [2.055, 5.221, 15.34], [6.708, 7.78, 6.496], [3.624, 5.475, 12.023], [10.154, 9.828, 11.155], [10.203, 5.059, 9.724], [6.588, 8.396, 11.957], [2.25, 3.265, 11.802], [4.824, 8.987, 5.349], [7.979, 6.825, 6.915], [4.542, 1.904, 11.795], [4.601, 6.326, 9.73], [0.873, 5.515, 10.867], [10.348, 5.186, 8.15], [2.569, 9.327, 10.681], [8.588, 7.479, 9.83], [9.706, 1.882, 7.87], [1.253, 9.935, 11.414], [7.574, 7.769, 13.103], [8.892, 5.921, 10.231], [5.014, 4.557, 7.665], [5.178, 0.568, 11.163], [10.426, 5.354, 6.534], [1.465, 5.712, 6.083], [0.842, 3.96, 11.47], [2.295, 9.131, 9.164], [2.702, 5.34, 8.36], [10.347, 3.496, 10.234], [10.083, 3.88, 5.978], [9.531, 9.699, 12.638], [9.359, 0.531, 8.705], [7.016, 2.098, 5.855], [4.957, 0.007, 5.956], [5.346, 5.989, 5.406], [6.513, 0.741, 8.325], [1.21, 9.049, 7.988], [5.143, 7.518, 6.016], [9.977, 2.309, 6.324], [7.226, 8.057, 10.508], [9.811, 8.324, 10.545], [10.166, 0.92, 16.35], [9.336, 6.486, 6.039], [7.905, 10.429, 8.344], [3.932, 10.094, 10.931], [2.366, 6.455, 7.233], [0.948, 1.643, 5.989], [5.24, 7.418, 12.112], [6.054, 0.956, 9.87], [7.331, 5.355, 7.104], [10.323, 3.972, 12.766], [8.602, 1.874, 5.515], [4.255, 3.796, 10.146], [1.222, 7.476, 7.779], [6.362, 3.542, 5.455], [3.753, 7.246, 6.879], [2.174, 0.802, 6.669], [4.002, 6.768, 11.152], [5.979, 4.816, 6.385], [10.334, 9.829, 8.264], [5.356, 10.391, 7.554], [4.13, 4.898, 8.981], [1.809, 9.721, 6.641], [2.807, 7.832, 11.316], [3.901, 3.472, 11.72], [3.577, 0.885, 5.849], [9.53, 0.568, 10.337], [4.696, 3.803, 13.228], [9.836, 2.908, 13.874], [8.545, 7.534, 8.234], [7.964, 5.878, 21.824], [9.831, 1.93, 19.962], [2.712, 6.997, 22.12], [2.754, 7.428, 19.96], [8.647, 1.847, 13.744], [9.714, 1.746, 22.122], [3.261, 9.494, 17.15], [7.962, 8.404, 21.632], [9.984, 4.29, 18.94], [4.462, 4.413, 23.22], [4.454, 3.157, 21.637], [6.212, 8.37, 23.583], [2.712, 1.748, 22.122], [6.226, 7.038, 20.043], [6.214, 6.996, 22.115], [4.461, 9.662, 23.218], [2.715, 5.563, 23.65], [6.407, 6.18, 15.396], [6.254, 1.992, 20.07], [0.959, 8.404, 21.634], [7.752, 8.147, 19.343], [9.71, 0.169, 14.44], [4.334, 2.745, 14.932], [6.215, 5.562, 23.644], [0.96, 3.154, 21.639], [6.107, 10.536, 16.728], [6.446, 0.716, 18.546], [6.213, 1.746, 22.12], [9.713, 3.118, 23.592], [2.71, 8.37, 23.59], [6.212, 0.31, 23.647], [2.713, 0.312, 23.648], [4.462, 0.631, 21.828], [7.962, 3.154, 21.636], [0.745, 7.23, 17.561], [1.097, 2.559, 15.964], [8.043, 3.58, 19.238], [1.17, 3.299, 19.548], [4.358, 3.146, 19.58], [4.621, 6.967, 17.884], [7.919, 4.987, 17.693], [0.962, 9.659, 23.219], [7.963, 9.658, 23.217], [9.713, 0.309, 23.649], [7.996, 2.024, 18.024], [7.127, 7.742, 17.459], [5.562, 9.36, 19.048], [9.818, 0.746, 18.338], [9.552, 7.329, 19.863], [7.963, 0.629, 21.83], [5.218, 8.714, 17.015], [6.011, 5.491, 17.284], [9.712, 8.367, 23.586], [0.902, 8.014, 19.382], [5.537, 1.368, 14.399], [7.964, 4.412, 23.217], [5.962, 4.288, 19.009], [9.711, 5.561, 23.646], [0.59, 1.804, 14.099], [0.963, 4.41, 23.223], [2.703, 1.895, 20.086], [6.211, 3.121, 23.588], [0.63, 9.815, 18.782], [0.963, 0.627, 21.829], [0.964, 5.876, 21.83], [2.711, 3.121, 23.594], [9.714, 6.995, 22.117], [4.454, 8.406, 21.634], [1.3, 1.916, 17.969], [4.462, 5.88, 21.829], [9.884, 3.688, 15.323], [2.815, 4.353, 19.309], [5.584, 8.659, 15.01], [4.875, 5.906, 13.897], [6.373, 10.421, 14.841], [9.846, 5.547, 16.735], [4.526, 1.631, 18.19], [2.436, 3.816, 14.637], [6.161, 9.988, 12.102], [1.852, 8.11, 15.971], [8.209, 10.053, 18.895], [7.398, 7.755, 15.07], [9.991, 7.477, 13.43], [1.429, 4.547, 16.722], [9.034, 6.986, 15.256], [4.538, 7.798, 19.683], [0.902, 6.215, 14.763], [2.982, 0.808, 17.609], [0.496, 9.046, 14.66], [2.895, 1.578, 15.894], [8.036, 9.684, 15.007], [5.058, 4.066, 16.175]]}, "notes_on_the_results": {"known_limit": "Where our DFT code holds a lanthanide's 4f shell in the core, it uses pslibrary's PAW files with an added f projector. That projector was set by agreement with VASP, so a repeat in VASP isn't wholly independent. "}, "run_times": ["melt and quench of 2 cells with the learned potential PET-MAD, 64 runs (164 atoms): 2,379 to 7,115 s each on 4 vCPUs (AMD EPYC, Intel Xeon).", "r²SCAN relaxation in our DFT code, 128 runs (164 atoms): 133 to 1,207 s each on 16 vCPUs (AMD EPYC, Intel Xeon).", "HSE06 single point in our DFT code, 4 runs (164 atoms): 446 to 975 s each on 16 vCPUs (AMD EPYC, Intel Xeon)."]}